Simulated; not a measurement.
{"formula": "Pd2AuSn4", "space_group": "C2/m", "property": "relaxed structure and formation energy", "method": {"name": "r²SCAN", "program": "dft", "known_error": "On alloys and other crystals with few anions or none in our tests, it missed measured formation enthalpies by 0.05 eV per atom and volumes by 1.5% on average. Its competing phases and elements may have used any of our builds. Put on one zero, their energies agreed within 0.13 meV per atom in nine of ten, but about one magnetic run in fifty ended in another state."}, "notes": ["A learned potential took the relaxation's first steps, and DFT finished it. No distortion of lower symmetry was looked for, except any that an order of spins or orbitals brings, so the crystal may be unstable against one.", "The values with spin–orbit coupling rest on a further run, with no atom moved. All the others leave it out.", "The hull is built from a list of measured and predicted phases of these elements, in the same method. Most of those were relaxed by a learned potential and then loosely by DFT, which in a few left the potential's cell as it was.", "In our tests the cohesive energies of 22 transition metals missed by 0.4 eV per atom on average, and a compound carries its elements' errors in proportion.", "The states at the Fermi level are averaged over about 0.1 eV.", "A label such as Sn1 counts that element's sites, in the structure's order.", "The formation energy is relative to fcc Pd (ferromagnetic in r²SCAN, unlike the real metal; the moments lower that metal by about 10 meV per Pd atom), fcc Au and grey Sn.", "r²SCAN puts grey tin, the reference for Sn, about 0.1 eV per atom too far below white tin, the metal (against the real difference in Mehl et al., arXiv:2010.07168). So a metal's formation energy can be about 0.1 eV too high for each Sn atom, as our fit to measured intermetallics also finds, with a wide scatter. That changes its energy above the hull only where elemental Sn is a competing phase."], "values": {"formation_energy_eV_per_atom": -0.285, "energy_above_hull_meV_per_atom": 49, "cohesive_energy_eV_per_atom": 3.81, "band_gap_eV": 0.0, "states_at_fermi_level_per_eV_per_atom": 0.34, "unenhanced_sommerfeld_coefficient_mJ_per_K2_per_mol_of_atoms": 0.81, "density_g_per_cm3": 9.48, "volume_Å3_per_atom": 22.13, "magnetic_order": "none", "formation_energy_with_spin_orbit_eV_per_atom": -0.286, "band_gap_with_spin_orbit_eV": 0.0, "states_at_fermi_level_with_spin_orbit_per_eV_per_atom": 0.35, "dimensions_of_bonding": 3, "is_polar": false, "nearest_neighbours_Å": {"Pd–Sn": 2.69, "Au–Sn": 2.8}, "neighbours": {"Pd": "6 Sn at 2.69 to 2.81 Å and 1 Au at 2.92 Å", "Au": "6 Sn (2 at 2.80 and 4 at 2.81 Å) and 2 Pd at 2.92 Å", "Sn1": "3 Pd (2 at 2.69 and 1 at 2.74 Å), 1 Au at 2.80 Å and 1 Sn at 2.91 Å", "Sn2": "3 Pd (1 at 2.70 and 2 at 2.81 Å), 2 Au at 2.81 Å and 2 Sn at 3.35 Å"}, "shortest_distances_of_other_pairs_Å": {"Pd–Pd": 3.46}, "lowest_mixture_of_other_formulas": [{"formula": "PdAuSn2", "space_group": "P-3m1", "share_of_atoms": 0.571, "formation_energy_eV_per_atom": -0.327, "structure_is_from": "the Materials Project"}, {"formula": "PdSn2", "space_group": "Fm-3m", "share_of_atoms": 0.429, "formation_energy_eV_per_atom": -0.338, "structure_is_by_analogy": true}], "energy_above_that_mixture_meV_per_atom": 47}, "structure": {"cell": {"a": 13.089, "b": 4.023, "c": 6.699, "beta": 118.55}, "sites": [["Pd", "4i", 0.2518, 0, 0.2919], ["Au", "2a", 0, 0, 0], ["Sn", "4i", 0.1043, 0, 0.4749], ["Sn", "4i", 0.3593, 0, 0.0339]], "relaxed_in": "r²SCAN", "before_relaxation": {"source": "a calculated one from the Alexandria database", "space_group": "C2/m", "cell": {"a": 13.287, "b": 4.063, "c": 6.694, "beta": 118.4}, "sites": [["Pd", "4i", 0.2514, 0, 0.2963], ["Au", "2a", 0, 0, 0], ["Sn", "4i", 0.1046, 0, 0.4791], ["Sn", "4i", 0.3588, 0, 0.034]]}}, "notes_on_the_results": {"notes": ["The crystal lies 49 meV per atom above another structure of this formula, one built by analogy with a form of Ni₂AuSn₄, in space group R-3m. That structure has a formation energy of −0.334 eV per atom and 21.9 Å³ per atom, and is listed with 7 atoms in its primitive cell. On its own mesh of k-points, that structure's gap is zero in r²SCAN.", "The PdSn₂ in the mixture lies 7 meV per atom below a measured form, which is in space group I4_1/acd (COD 1536200).", "No lower state came from starting with parallel spins."]}, "run_times": {"relaxation_and_ground_state": ["The learned potential PET-MAD, first guess at the structure, which DFT may not use (7 atoms): 13 s on 4 vCPUs (AMD EPYC).", "r²SCAN single point, 4 runs (7 atoms): from 12 s (225 k-points, light settings) to 26 s (225 k-points, spin-polarised, light settings) on 4 vCPUs (Intel Xeon), summing to 80 s.", "r²SCAN single point (7 atoms, 640 k-points): 15 s on 16 vCPUs (Intel Xeon).", "r²SCAN relaxation, 2 runs (7 atoms): 12 s (240 k-points, 7 steps) and 15 s (640 k-points, 4 steps) on 16 vCPUs (Intel Xeon).", "r²SCAN single point with band energies (7 atoms, 288 k-points, bands at 414 k-points): 17 s on 16 vCPUs (Intel Xeon).", "r²SCAN single point with density of states (7 atoms, 135 k-points, 1,080-point k-mesh for the density of states): 14 s on 16 vCPUs (Intel Xeon).", "r²SCAN+SOC single point with density of states (7 atoms, 135 k-points, 1,080-point k-mesh for the density of states): 62 s on 16 vCPUs (Intel Xeon).", "Together these used 42 vCPU-minutes."]}}